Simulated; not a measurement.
{"formula": "Na8As2Se", "space_group": "C2/m", "property": "effective masses", "method": {"name": "r²SCAN+rVV10 without spin–orbit coupling or phonons, as the bare bands' conductivity masses, averaged over each edge's carriers at 300 K", "program": "The DFT code and BoltzTraP2 26.3.1", "known_error": "In our tests against HSE06 with spin–orbit coupling, r²SCAN's mean masses were 8% off for the electrons of 12 semiconductors and 13% off for the holes of nine, which were mostly too light."}, "notes": ["A carrier's mass is the harmonic mean over directions.", "The distance to the next band is the least at one k-point, among the states within 0.1 eV of the edge.", "Coordinates of k are in the reciprocal axes of the conventional cell."], "caution": "The crystal's structure or ground state is in some doubt; see the notes after the results.", "structure": {"cell": {"a": 17.095, "b": 4.902, "c": 6.898, "beta": 113.21}, "sites": [["Na", "4i", 0.1038, 0, 0.4379], ["Na", "4i", 0.1668, 0, 0.9439], ["Na", "4i", 0.2892, 0, 0.7003], ["Na", "4i", 0.4847, 0, 0.2357], ["As", "4i", 0.3317, 0, 0.3266], ["Se", "2a", 0, 0, 0]], "relaxed_in": "r²SCAN+rVV10", "starting_structure": "a calculated one from the Alexandria database"}, "values": {"electron_mass_mₑ": 0.14, "electron_masses_by_direction_mₑ": {"at 22° from [10−1]": 0.13, "across that direction": 0.14}, "electron_density_of_states_mass_mₑ": 0.13, "effective_density_of_conduction_states_at_300_K_per_cm3": 1.2e+18, "conduction_bottom_at": "Γ", "distance_to_the_next_conduction_band_eV": 1.87, "hole_mass_mₑ": 0.88, "hole_masses_by_direction_mₑ": {"along b": 0.34, "along c": 3.1, "normal to the bc plane": 8.4}, "hole_density_of_states_mass_mₑ": 1.9, "effective_density_of_valence_states_at_300_K_per_cm3": 6.5e+19, "valence_top_at": "zone-boundary point k = (1, 0, 0)", "distance_to_the_next_valence_band_eV": 0.11}, "ground_state": {"method": "r²SCAN+rVV10", "program": "dft", "energy_above_hull_meV_per_atom": 27, "magnetic_order": "none"}, "notes_on_the_results": {"notes": ["The remaining notes are on the crystal's structure and ground state.", "At its size, the gap in r²SCAN+rVV10 is typically 20 to 40% too narrow, by our tests, and can be under half the real one."]}, "run_times": {"this_property": ["r²SCAN+rVV10 single point with band energies, 6 runs (11 atoms, 96 k-points): from 11 s (bands at 60 k-points) to 21 s (bands at 268 k-points) on 16 vCPUs (Intel Xeon), summing to 97 s.", "BoltzTraP2, band interpolation and Boltzmann transport (11 atoms, 5 bands, 766 irreducible k-points): 34 s on 4 vCPUs (AMD EPYC).", "Together these used 28 vCPU-minutes."]}}